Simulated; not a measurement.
{"material": "amorphous SiO₂/largely crystalline HfO₂ with an oxide layer of 75% P and 25% Ge", "family": "dipole layers between amorphous silica and largely crystalline hafnia", "design": {"dopant": "P", "codopant": "Ge", "share": 25}, "added_cations_1e14_per_cm2": {"Ge": 1.81, "P": 5.44}, "method": "Learned potentials made this structure. NEP89 quenched the two films, and PET-MAD relaxed them, and then, with every mass set to 25 u, melted the middle of the stack at 5000 K, held it at 3200 K for 4.5 ps, cooled it to 1400 K in 9 ps and then to 100 K, and relaxed it. r²SCAN at 500 eV (PAW, Γ point, dipole correction) then relaxed it for up to 12 steps, towards 0.12 eV/Å. Atoms tagged 0 stayed where the potentials put them, and those tagged 2 moved as one body. The undoped stacks' and crystalline oxides' values were calculated beforehand in the DFT code, with the same PAW files. A threshold shift is the vacuum step of a blank, which is the same stack with a layer of HfO₂, less this stack's. In trials with P alone, no chain of bonds joined the silica to the hafnia in 3 of 16 cells. The shift of such a cell is that of two separate faces with the oxide between them, and not of a bonded gate stack.", "check_against_measurements": "This method missed its check: for six elements, differences between mean shifts were 0.32 V off, where 0.25 was allowed and predicting no change gives 0.44. That supports a large change's direction, and not its size. The other quantities are unchecked. No measured shift was compared for Ge. No measured shift was compared for P.", "limits": "There is no silicon channel, gate metal or fixed charge, and the layer was put at the interface by hand. The potentials have no explicit long-range electrostatics. PET-MAD's energies favour large dipoles more than r²SCAN's do, so it probably exaggerates differences between layers. The slab's free faces can set its gap. The melt's height is fixed by an assumed volume for each oxide, which the added thickness mostly repeats.", "note": "This is one small glass. Its step scatters from glass to glass by 0.6 to 1.2 V, depending on the layer, so only the mean of many is a prediction. A state's shares are as the DFT code divides it among the atoms, and another division would give other shares.", "zero_of_the_shifts": "The blank only adds HfO₂ to HfO₂, which should shift nothing, yet its vacuum step lies 0.26 ± 0.05 V from that of the stack with no layer, for an unknown cause. So the zero of these shifts is unsure by about that much, and those from the blank were mostly more negative than the measured ones. This layer's mean shift is negative from the blank and positive from the stack with no layer, so the calculation doesn't show which way it moves a threshold.", "threshold_shift_of_all_cells_V": {"mean": -0.185, "standard_error": 0.107, "cells": 119, "mean_from_the_stack_with_no_layer": 0.08}, "r2SCAN": {"vacuum_step_hafnia_less_silica_eV": -1.679, "slab_gap_eV": 3.729, "highest_filled_state_shares": {"O": 0.95, "Si": 0.0, "Hf": 0.01, "Ge": 0.0, "P": 0.03}, "lowest_empty_state_shares": {"O": 0.45, "Si": 0.0, "Hf": 0.43, "Ge": 0.12, "P": 0.0}, "threshold_shift_V": 0.019, "largest_force_left_eV_per_angstrom": 0.106, "dopants": {"Ge": {"effective_coordination_number": 3.93, "oxygen_bond_angstrom": 1.758, "share_of_its_oxygens_on_Si": 0.0, "share_of_its_oxygens_on_Hf": 0.88}, "P": {"effective_coordination_number": 3.88, "oxygen_bond_angstrom": 1.535, "share_of_its_oxygens_on_Si": 0.21, "share_of_its_oxygens_on_Hf": 0.67}}, "Si_O_Si_bridges": 45, "oxygens_on_one_Si": 6, "O_O_bonds": 0}, "structure_from_the_learned_potentials": {"cell_angstrom": [10.5, 10.5, 30.0], "elements": "O O O O O O Si O O O O Si O Si O O O O O O Si Si O O O Si O O Si Si O O Si O O O Si Si O O O Si O Si O Si O O O O O Si Si Si O O Si Si O Si O Si O Si O O O Si O O O Si O Hf Hf O O Hf O Hf Hf O O Hf O O Hf O O O O O Hf Hf Hf O O O O O O Hf O Hf O O O Hf O Hf O Hf Hf Hf O O Hf O O O O O O Hf O O O O O O O O Hf O O O Hf Hf O O Hf Hf O O O Ge O P P O Ge P O O O P P O O O O O P O O O O O O O O", "tags": "011100101001001010101011100101000010110010110100011001110010010011011101122211221122222221111111222122221222111221111121211112221121122121222111111111111111111111111111111", "positions_angstrom": [[5.513, 0.102, 5.536], [9.501, 0.727, 9.777], [10.047, 5.759, 11.996], [5.814, 7.065, 10.637], [1.048, 9.253, 6.3], [4.401, 6.578, 8.425], [4.375, 3.516, 9.656], [0.268, 1.223, 5.495], [5.279, 0.703, 12.478], [9.171, 1.807, 7.481], [7.974, 6.078, 5.367], [4.065, 1.264, 13.405], [6.774, 4.021, 6.346], [9.333, 6.546, 8.109], [7.638, 1.781, 11.449], [2.059, 8.61, 8.614], [9.581, 9.155, 13.642], [5.366, 3.629, 8.427], [9.153, 6.575, 9.719], [2.837, 3.448, 8.987], [4.956, 7.752, 9.417], [8.251, 4.642, 6.146], [4.658, 4.781, 10.622], [7.401, 5.256, 11.354], [4.268, 2.868, 13.477], [6.03, 10.327, 8.55], [4.247, 4.987, 6.382], [6.295, 0.111, 10.089], [10.263, 1.562, 8.634], [2.2, 8.626, 10.219], [8.074, 7.434, 7.554], [4.642, 2.486, 6.128], [9.298, 1.867, 5.861], [9.106, 3.44, 5.424], [10.37, 1.062, 12.169], [2.879, 0.58, 6.035], [6.07, 1.288, 11.185], [1.144, 6.083, 11.78], [4.71, 0.629, 8.01], [7.489, 8.835, 5.44], [2.561, 0.8, 13.009], [4.408, 0.924, 6.42], [1.359, 7.37, 10.771], [1.478, 0.858, 11.797], [7.22, 0.104, 7.497], [4.649, 4.321, 14.063], [5.75, 8.758, 8.313], [9.016, 5.047, 7.535], [2.831, 7.26, 6.479], [1.939, 2.15, 10.976], [1.663, 9.987, 10.932], [1.318, 0.357, 6.416], [1.547, 7.996, 7.206], [1.584, 3.421, 10.052], [1.83, 6.612, 13.135], [1.612, 4.818, 10.841], [7.268, 7.373, 6.121], [4.265, 6.544, 6.803], [8.372, 9.886, 11.651], [5.257, 3.793, 6.814], [1.049, 0.831, 7.953], [5.789, 5.616, 11.418], [5.643, 7.14, 6.16], [7.098, 10.354, 5.885], [4.987, 2.301, 10.548], [3.826, 8.525, 10.312], [0.276, 7.023, 7.489], [8.997, 0.866, 11.303], [5.294, 5.381, 12.988], [0.227, 3.009, 9.26], [8.124, 0.929, 5.223], [8.717, 6.218, 11.241], [1.214, 0.12, 18.646], [0.518, 1.829, 24.346], [0.518, 7.084, 24.344], [5.771, 2.982, 24.768], [6.001, 6.857, 20.204], [1.206, 1.609, 17.121], [9.272, 8.234, 24.769], [9.269, 9.669, 23.24], [0.413, 0.214, 20.502], [9.198, 4.418, 21.13], [2.263, 8.232, 24.77], [7.518, 7.086, 24.349], [7.518, 0.58, 22.76], [4.018, 0.58, 22.758], [2.268, 4.418, 23.248], [5.769, 8.234, 24.777], [9.269, 5.792, 24.718], [9.509, 6.876, 17.722], [3.584, 7.317, 19.53], [2.386, 4.614, 21.144], [5.545, 8.196, 18.838], [6.946, 8.56, 15.642], [4.113, 5.637, 20.538], [7.274, 2.369, 14.28], [7.522, 3.306, 22.953], [4.018, 5.831, 22.762], [0.521, 5.823, 22.765], [7.741, 4.655, 18.721], [0.52, 3.297, 22.955], [4.018, 7.082, 24.349], [5.765, 0.542, 24.714], [2.267, 9.667, 23.239], [0.333, 0.586, 15.638], [0.518, 8.547, 22.946], [2.271, 5.79, 24.719], [5.77, 4.423, 23.243], [2.265, 9.983, 21.088], [4.001, 0.361, 20.632], [6.678, 2.255, 16.785], [5.768, 9.67, 23.245], [9.272, 4.42, 23.246], [7.978, 5.926, 16.906], [0.544, 8.136, 19.282], [8.448, 9.637, 16.175], [1.973, 7.141, 15.097], [5.839, 10.094, 21.114], [2.266, 2.979, 24.776], [5.779, 4.547, 21.127], [4.019, 3.305, 22.958], [8.082, 4.052, 16.113], [4.259, 0.597, 14.898], [0.593, 3.991, 20.497], [7.114, 9.353, 19.035], [9.267, 0.539, 24.713], [4.019, 8.554, 22.96], [0.518, 0.573, 22.761], [5.736, 4.131, 15.304], [6.448, 7.203, 17.315], [7.517, 5.832, 22.765], [2.722, 7.431, 16.981], [2.369, 8.697, 18.363], [9.269, 2.982, 24.773], [5.766, 5.792, 24.717], [1.342, 3.835, 13.426], [7.519, 1.836, 24.342], [7.531, 5.513, 20.63], [7.518, 8.554, 22.958], [2.267, 0.537, 24.711], [4.017, 1.832, 24.344], [8.07, 2.698, 18.182], [7.516, 1.542, 19.682], [9.08, 9.957, 20.984], [5.132, 9.302, 16.348], [7.468, 10.442, 20.371], [9.88, 2.273, 17.711], [1.732, 4.189, 14.797], [8.313, 8.901, 12.818], [7.887, 6.903, 15.23], [10.0, 9.628, 15.367], [6.952, 3.108, 15.498], [0.398, 5.641, 19.333], [7.056, 9.079, 13.66], [8.262, 7.543, 12.134], [3.828, 9.789, 15.64], [3.248, 3.022, 18.795], [1.756, 3.021, 15.782], [3.281, 4.885, 14.785], [1.705, 3.25, 18.837], [3.67, 2.204, 20.079], [4.111, 9.725, 18.99], [10.094, 6.927, 19.16], [3.994, 4.358, 18.904], [8.917, 7.017, 20.132], [0.113, 2.066, 20.488], [1.024, 5.374, 15.496], [3.399, 2.13, 17.596], [2.765, 10.128, 16.686], [0.5, 8.267, 15.662], [3.371, 8.728, 14.647]]}, "structure_after_r2SCAN": {"cell_angstrom": [10.5, 10.5, 30.0], "elements": "O O O O O O Si O O O O Si O Si O O O O O O Si Si O O O Si O O Si Si O O Si O O O Si Si O O O Si O Si O Si O O O O O Si Si Si O O Si Si O Si O Si O Si O O O Si O O O Si O Hf Hf O O Hf O Hf Hf O O Hf O O Hf O O O O O Hf Hf Hf O O O O O O Hf O Hf O O O Hf O Hf O Hf Hf Hf O O Hf O O O O O O Hf O O O O O O O O Hf O O O Hf Hf O O Hf Hf O O O Ge O P P O Ge P O O O P P O O O O O P O O O O O O O O", "tags": "011100101001001010101011100101000010110010110100011001110010010011011101122211221122222221111111222122221222111221111121211112221121122121222111111111111111111111111111111", "positions_angstrom": [[5.513, 0.102, 5.536], [9.544, 0.705, 9.791], [10.088, 5.731, 11.999], [5.834, 7.015, 10.63], [1.048, 9.253, 6.3], [4.401, 6.578, 8.425], [4.379, 3.488, 9.654], [0.268, 1.223, 5.495], [5.362, 0.564, 12.387], [9.171, 1.807, 7.481], [7.974, 6.078, 5.367], [4.172, 1.084, 13.349], [6.774, 4.021, 6.346], [9.333, 6.546, 8.109], [7.689, 1.788, 11.406], [2.059, 8.61, 8.614], [9.784, 8.944, 13.545], [5.366, 3.629, 8.427], [9.207, 6.545, 9.712], [2.837, 3.448, 8.987], [4.978, 7.736, 9.418], [8.251, 4.642, 6.146], [4.672, 4.748, 10.628], [7.454, 5.2, 11.299], [4.427, 2.679, 13.472], [6.03, 10.327, 8.55], [4.247, 4.987, 6.382], [6.374, 0.1, 10.062], [10.263, 1.562, 8.634], [2.222, 8.594, 10.213], [8.074, 7.434, 7.554], [4.642, 2.486, 6.128], [9.298, 1.867, 5.861], [9.106, 3.44, 5.424], [10.421, 1.041, 12.188], [2.879, 0.58, 6.035], [6.132, 1.268, 11.149], [1.185, 6.019, 11.731], [4.71, 0.629, 8.01], [7.489, 8.835, 5.44], [2.647, 0.708, 12.963], [4.408, 0.924, 6.42], [1.398, 7.324, 10.765], [1.52, 0.807, 11.794], [7.22, 0.104, 7.497], [4.84, 4.126, 14.03], [5.75, 8.758, 8.313], [9.016, 5.047, 7.535], [2.831, 7.26, 6.479], [1.968, 2.064, 10.915], [1.651, 9.926, 10.941], [1.318, 0.357, 6.416], [1.547, 7.996, 7.206], [1.593, 3.357, 10.037], [1.972, 6.398, 13.067], [1.611, 4.737, 10.835], [7.268, 7.373, 6.121], [4.265, 6.544, 6.803], [8.427, 9.895, 11.719], [5.257, 3.793, 6.814], [1.049, 0.831, 7.953], [5.843, 5.557, 11.39], [5.643, 7.14, 6.16], [7.098, 10.354, 5.885], [5.024, 2.276, 10.543], [3.846, 8.501, 10.316], [0.276, 7.023, 7.489], [9.046, 0.864, 11.318], [5.43, 5.232, 12.975], [0.218, 3.004, 9.261], [8.124, 0.929, 5.223], [8.765, 6.166, 11.216], [1.526, -0.274, 18.505], [0.9, 1.359, 24.174], [0.901, 6.614, 24.172], [6.153, 2.512, 24.595], [6.348, 6.419, 20.122], [1.548, 1.238, 16.994], [9.654, 7.764, 24.596], [9.651, 9.199, 23.068], [0.773, -0.197, 20.363], [9.561, 3.97, 20.957], [2.646, 7.762, 24.598], [7.9, 6.616, 24.177], [7.9, 0.11, 22.587], [4.4, 0.11, 22.585], [2.651, 3.948, 23.075], [6.151, 7.764, 24.604], [9.651, 5.322, 24.545], [9.767, 6.462, 17.535], [3.929, 6.878, 19.405], [2.757, 4.171, 20.97], [5.859, 7.739, 18.757], [7.261, 8.28, 15.659], [4.489, 5.189, 20.388], [7.37, 2.023, 14.129], [7.904, 2.836, 22.78], [4.401, 5.361, 22.59], [0.904, 5.353, 22.592], [8.057, 4.255, 18.537], [0.902, 2.827, 22.783], [4.4, 6.612, 24.176], [6.148, 0.072, 24.542], [2.65, 9.197, 23.067], [0.644, 0.291, 15.487], [0.9, 8.077, 22.774], [2.653, 5.32, 24.546], [6.152, 3.953, 23.071], [2.641, 9.55, 20.906], [4.378, -0.065, 20.468], [6.901, 1.918, 16.648], [6.15, 9.2, 23.072], [9.654, 3.95, 23.074], [8.239, 5.53, 16.698], [0.866, 7.679, 19.073], [8.785, 9.354, 16.155], [2.229, 6.827, 15.009], [6.221, 9.632, 20.924], [2.649, 2.509, 24.603], [6.155, 4.077, 20.956], [4.401, 2.835, 22.786], [8.351, 3.653, 15.912], [4.399, 0.323, 14.786], [0.959, 3.585, 20.304], [7.453, 8.912, 18.808], [9.65, 0.069, 24.54], [4.402, 8.084, 22.787], [0.9, 0.103, 22.588], [5.985, 3.879, 15.22], [6.719, 6.799, 17.197], [7.9, 5.362, 22.592], [3.074, 7.06, 16.857], [2.696, 8.307, 18.233], [9.651, 2.512, 24.6], [6.149, 5.322, 24.545], [1.546, 3.539, 13.409], [7.901, 1.366, 24.17], [7.899, 5.06, 20.461], [7.9, 8.084, 22.786], [2.649, 0.067, 24.539], [4.4, 1.362, 24.171], [8.383, 2.311, 17.99], [7.875, 1.11, 19.472], [9.434, 9.523, 20.778], [5.394, 8.995, 16.144], [7.833, 9.996, 20.138], [10.216, 1.929, 17.59], [1.934, 3.92, 14.769], [8.442, 8.824, 12.8], [8.168, 6.64, 15.107], [10.287, 9.338, 15.262], [7.144, 2.769, 15.362], [0.697, 5.185, 19.091], [7.252, 8.948, 13.738], [8.298, 7.521, 12.031], [4.072, 9.469, 15.486], [3.634, 2.598, 18.619], [2.053, 2.759, 15.75], [3.471, 4.696, 14.751], [2.094, 2.834, 18.675], [4.045, 1.767, 19.899], [4.462, 9.298, 18.845], [10.404, 6.484, 18.948], [4.387, 3.928, 18.733], [9.26, 6.574, 19.961], [0.511, 1.652, 20.344], [1.198, 5.089, 15.452], [3.784, 1.718, 17.416], [3.031, 9.755, 16.575], [0.771, 7.973, 15.57], [3.588, 8.421, 14.494]]}, "run_times": ["melt and quench of 2 cells with the learned potential PET-MAD, 64 runs (171 atoms): 2,592 to 8,457 s each on 4 vCPUs (AMD EPYC, Intel Xeon).", "r²SCAN relaxation, 127 runs (171 atoms): 116 to 1,870 s each on 16 vCPUs (AMD EPYC, Intel Xeon).", "HSE06 single point, 4 runs (171 atoms): 499 to 594 s each on 16 vCPUs (AMD EPYC)."]}